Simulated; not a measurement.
{"formula": "CdHfSiO5", "space_group": "C2/c", "property": "effective masses", "method": {"name": "r²SCAN without spin–orbit coupling or phonons, as the bare bands' conductivity masses, averaged over each edge's carriers at 300 K", "program": "The DFT code and BoltzTraP2 26.3.1", "known_error": "We have no test on bands as narrow as its holes', whose masses depend strongly on the functional, and whose real carriers often hop as small polarons, while in our tests the electrons' masses of 12 semiconductors were 8% off HSE06's."}, "notes": ["A carrier's mass is the harmonic mean over directions.", "The distance to the next band is the least at one k-point, among the states within 0.1 eV of the edge.", "Coordinates of k are in the reciprocal axes of the conventional cell.", "The remaining notes are on the crystal's structure and ground state.", "The gap in r²SCAN is typically 20 to 30% too narrow, by our tests."], "values": {"electron_mass_mₑ": 0.45, "electron_masses_by_direction_mₑ": {"along b": 0.39, "at 14° from the normal to the bc plane": 0.45, "at 14° from c": 0.54}, "electron_density_of_states_mass_mₑ": 0.44, "effective_density_of_conduction_states_at_300_K_per_cm3": 7.4e+18, "conduction_bottom_at": "Γ", "distance_to_the_next_conduction_band_eV": 2.24, "hole_mass_mₑ": 3.3, "hole_masses_by_direction_mₑ": {"at 16° from the normal to the bc plane": 1.8, "along b": 5.0, "at 16° from c": 6.6}, "hole_density_of_states_mass_mₑ": 7.9, "effective_density_of_valence_states_at_300_K_per_cm3": 5.6e+20, "valence_top_at": "zone-boundary point k = (0.5, 0.5, −0.5)", "distance_to_the_next_valence_band_eV": 0.0}, "structure": {"cell": {"a": 6.831, "b": 8.718, "c": 7.479, "beta": 114.37}, "sites": [["Cd", "4e", 0, 0.3341, 0.25], ["Hf", "4a", 0, 0, 0], ["Si", "4e", 0, 0.6761, 0.25], ["O", "4e", 0, 0.0901, 0.25], ["O", "8f", 0.1021, 0.2154, 0.6322], ["O", "8f", 0.1756, 0.4417, 0.9039]], "relaxed_in": "r²SCAN", "starting_structure": "a calculated one from the Alexandria database"}, "ground_state": {"method": "r²SCAN", "program": "dft", "energy_above_hull_meV_per_atom": 37, "magnetic_order": "none"}, "run_times": {"this_property": ["r²SCAN single point with band energies, 5 runs (16 atoms, 48 k-points): from 7 s (bands at 86 k-points) to 29 s (bands at 320 k-points) on 16 vCPUs (Intel Xeon), summing to 89 s.", "BoltzTraP2, band interpolation and Boltzmann transport (16 atoms, 6 bands, 601 irreducible k-points): 7 s on 4 vCPUs (AMD EPYC).", "Together these used 24 vCPU-minutes."]}}